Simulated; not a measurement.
{"formula": "Cu3GaTe4", "space_group": "Pmn2_1", "property": "orbital make-up of the electronic states", "method": {"name": "r²SCAN+rVV10, with Löwdin's projections of the states", "program": "our DFT code", "known_error": "In our tests on 61 crystals, our DFT code and VASP agreed within 0.05 eV on a centre and 1 point on a share nine times in ten, but another choice of orbitals often changes a share by 10 to 60% of itself, and typically moves a centre by 0.1 eV, or by 0.3 for an early metal's d and 0.7 for a metal's p."}, "notes": ["Our DFT code projects the states on free atoms' orbitals, made orthogonal by Löwdin's method, and our own script averages over energy, so counts and shares are approximate.", "A shell's centre is the mean energy of the middle 80% of its filled states, over all its element's atoms, and its marks are the means around their 10% and 90% points. Its count includes its share of the bonds, so a formally empty shell has one too.", "Energies are from the Fermi level, and states are counted down to −12 eV, or −17 for Ga 4s, Ga 4p, Te 5s and Te 5p. A shell may have gaps between its marks, so its centre is a mean and needn't be a level. Weight in a distant band can pull a mark far out, and the centre too.", "Densities of states are of both spins, and are converged to about 5%, except beside narrow peaks and in dips. Those at the Fermi level are averaged over about 0.1 eV, so beside a steep edge they take in its tail.", "The rest of the states lies in shells that aren't named, such as most elements' outer s, or in no orbital, as between the atoms. Most metals' empty p shells aren't projected on, so their neighbours' counts and shares take in part of that weight.", "These states are calculated without spin–orbit coupling, which would split Te 5p."], "structure": {"cell": {"a": 8.207, "b": 7.154, "c": 6.976}, "sites": [["Cu", "2a", 0, 0.1659, 0], ["Cu", "4b", 0.2492, 0.6665, 0.0011], ["Ga", "2a", 0, 0.8366, 0.4982], ["Te", "2a", 0, 0.179, 0.3609], ["Te", "2a", 0, 0.8354, 0.8761], ["Te", "4b", 0.2433, 0.3383, 0.8626]], "relaxed_in": "r²SCAN+rVV10", "starting_structure": "a calculated one from the Alexandria database"}, "values": {"filled_shells": {"Cu 3d": {"electrons_per_atom": 9.7, "centre_eV": -2.56, "lower_mark_eV": -3.6, "upper_mark_eV": -1.3}, "Ga 4s": {"electrons_per_atom": 1.2, "centre_eV": -7.03, "lower_mark_eV": -12.0, "upper_mark_eV": -3.4}, "Ga 4p": {"electrons_per_atom": 1.9, "centre_eV": null, "lower_mark_eV": null, "upper_mark_eV": -1.1}, "Te 5s": {"electrons_per_atom": 1.8, "centre_eV": -11.38, "lower_mark_eV": -12.1, "upper_mark_eV": -7.3}, "Te 5p": {"electrons_per_atom": 4.5, "centre_eV": -2.88, "lower_mark_eV": -5.2, "upper_mark_eV": -0.5}}, "states_at_the_fermi_level_per_eV_per_atom": 0.55, "mean_states_per_eV_per_atom_in_ranges_from_the_fermi_level": {"−1.5 to 0 eV": 0.82, "−0.3 to 0 eV": 0.63, "0 to 0.3 eV": 0.45, "0 to 1.5 eV": 0.17}, "shares_at_the_fermi_level_percent": {"Te 5p": 65, "Cu 3d": 27, "Ga 4p": 2, "Te 5s": 1, "the rest": 4}, "states_at_the_fermi_level_per_eV_per_atom_of_its_element": {"Cu 3d": 0.39, "Ga 4s": 0.01, "Ga 4p": 0.1, "Te 5s": 0.01, "Te 5p": 0.71}}, "ground_state": {"method": "r²SCAN+rVV10", "program": "our DFT code", "energy_above_hull_meV_per_atom": 18, "magnetic_order": "none"}, "notes_on_the_results": {"notes": ["Part of Ga 4p lies far down, among the s bands, which pull its lower mark down to −11.4 eV, and can pull its centre too, which comes out at −4.83 eV, so neither is given as a value.", "Within 1.5 eV of the Fermi level the density of states, per eV and atom and averaged over about 0.1 eV, is highest (1.04) at −0.70 eV. It stays above half of that from −2.68 to +0.08 eV, which reaches beyond those 1.5 eV. Within 1.5 eV of the Fermi level it is lowest (0.000) at +1.45 eV."]}, "run_times": {"this_property": ["Our DFT code, r²SCAN+rVV10 single point with density of states (16 atoms, 5×5×5 k-mesh, 720-point k-mesh for the density of states): 1.9 min on 16 vCPUs (AMD EPYC)."]}}